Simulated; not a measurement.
{"title": "On bare anatase TiO₂(101), AlCl₃ converts the oxide: one Ti atom leaves with Cl ligands, and the rest of the reagent stays", "sort": "conversion", "process": "A model of a step in thermal atomic layer etching. Materials and reagents are varied systematically, so this pair needn't be a known or workable etch.", "surface": "bare anatase TiO₂(101). The reacting atom is one of the top Ti atoms, chosen for its low coordination. It starts with 5 O as neighbours.", "notation": "Each energy is that of its equation's right side less the left, so it's negative where energy is released. What isn't in square brackets is a gas.", "series": [{"series": "On oxides, AlCl₃ converts the oxide: a metal atom leaves with Cl ligands, and the rest of the reagent stays", "what_changes": "the surface", "here": "bare anatase TiO₂(101)"}, {"series": "On bare anatase TiO₂(101), a reagent converts the oxide: one Ti atom leaves with Cl ligands, and the rest of the reagent stays", "what_changes": "the reagent", "here": "AlCl₃"}, {"series": "On bare anatase TiO₂(101), MCl₃ converts the oxide: one Ti atom leaves with Cl ligands, and the rest of the reagent stays", "what_changes": "the central atom M", "here": "Al"}], "method": {"slab": "The slab was cut from the bulk crystal, with 4 corrugated layers, of which the lowest is held. Its back is bare and relaxed. For this record DFT relaxed all but the 48 held atoms of the slab's 192 (Ti₆₄O₁₂₈), in a periodic cell of 12.73 by 12.73 Å at 107° (1.55 nm²) that is 32.5 Å high.", "dft": "Plane-wave PAW DFT in our DFT code, with a cutoff of 570 eV (around which the plane waves fade out), the Γ point alone, Gaussian smearing of 0.02 eV and a dipole correction. Each gas is one molecule in a box, at the same cutoff. Structures were converged on r²SCAN+rVV10's own forces, to 0.03 eV/Å unless a doubt says otherwise, by our optimiser, in which a learned potential only chooses the next point. Each energy is then a single point with a search for lower electronic states, magnetic ones included. The values in HSE06-D3(BJ), rev-vdW-DF2, RPBE and ωB97M-V are such single points on r²SCAN+rVV10's structures, and not those methods' own minima or saddles. RPBE has no dispersion term, so can put a state that dispersion binds, as it does a large adsorbed molecule, far too high.", "search": "Each changed surface was searched with the potential PET-MAD-S 1.6, learned from r²SCAN without spin, with D3(BJ) added, in 480 relaxations from random starts, short hot dynamics, ligands placed anew and hops of anions. Only forms in which every ligand is whole and bonded to some metal atom or the new centre, and no other metal atom has moved by over 1.6 Å, were counted. Those counts include a deeper search, from new starts and with more moves of anions, for the surface with 2 Al in place of its Ti atom, and 2 Cl adsorbed. Molecules' shapes and spins were searched with the learned potential OrbMol-v2. DFT relaxed the lowest one or few of each, and its own lowest is given. A lower form may exist."}, "known_errors": ["This sort of step hasn't been checked against measurements on surfaces.", "A search with twice the effort and another seed led DFT to a form of one of the changed surfaces over 0.1 eV lower in 11 of 46 repeated cases (by up to 1.33 eV). Those repeats were made without any deeper search. On halides, slabs with 1.5 to 2.1 times the atoms changed 12 cases' energies by 0.076 eV on average (2.1% of their mean size), and by at most 0.22. VASP, on the same structures and where it found the same total moments, changed 26 cases' energies by 0.035 eV on average (1.3% of their mean size), and by at most 0.18. A finer k-mesh changed 24 cases' energies by 0.007 eV on average (0.2% of their mean size), and by at most 0.08.", "With two or more ligands on the atom, one search alone can miss a far lower form. ", "Molecules and crystals passed our check of the changes between like cases, against measured or tabulated enthalpies, which include the vibrations that these energies lack. r²SCAN+rVV10's mean errors, with their shares of the enthalpies' mean size, were 0.17 eV (5%) for 19 sublimations of halides, 0.10 eV (9%) for 13 gaseous dimers and adducts, 0.31 eV (33%) for 9 gas reactions that each exchange two to four F for Cl (half of it from InF₃ alone) and 0.33 eV (35%) for 4 reactions that form gaseous acetylacetonates. In the first two groups its values mostly lie above the enthalpies. On r²SCAN+rVV10's structures the four shares were 4, 8, 50 and 52% in HSE06-D3(BJ); 11, 10, 39 and 46% in rev-vdW-DF2; 43, 42, 41 and 53% in RPBE; 4, 5, 35 and 24% in ωB97M-V.", "Energies are electronic ones, extrapolated to no smearing, with no zero-point, thermal or entropy terms and no spin–orbit coupling. They hold for this slab and coverage, and the slab's size wasn't varied for this case.", "These are differences between minima. No barrier was calculated, nor any decomposition of the ligands, and each gas is the one written molecule, though some would condense or form larger ones.", "A conversion counts from the free reagent and the bare surface, so it includes the binding of all that stays. The merely adsorbed reagent may lie far lower, so a negative value doesn't show that the oxide is etched."], "values": [{"quantity": "energy of the conversion", "definition": "[the starting surface] + 2 AlCl₃ → [the surface with 2 Al in place of its Ti atom, and 2 Cl adsorbed] + TiCl₄", "eV": {"r²SCAN+rVV10": -3.54, "HSE06-D3(BJ)": -3.49, "rev-vdW-DF2": -3.18, "RPBE": -2.1, "ωB97M-V": -3.37}, "agreement": "The 4 methods with dispersion agree on the sign, and span 0.36 eV, or 10% of r²SCAN+rVV10's value. RPBE, without dispersion, has the same sign as r²SCAN+rVV10."}], "states": {"about": "All of these are r²SCAN+rVV10's, unless a key names another method. An atom's number is its place in the cell, and a bonded neighbour is any atom within about 1.3 times the sum of the covalent radii. A slab's gap and edges are those of the whole thin slab at its k-points, surface states and underside included, so they aren't the material's own. Where a molecule has no bound empty level, its LUMO is a state of its box. The dipole is the whole cell's, and is positive where its positive end is on top. Numbers differ from state to state. Positions are those of the reacting atom, its ligands and their bonded neighbours, or of the atoms around a vacancy, with the vacuum along +z.", "each": [{"state": "the starting surface", "formula": "Ti₆₄O₁₂₈", "bonded_neighbours_Å": {"Ti181": "O149 1.77, O189 1.82, O173 1.97, O175 1.97, O164 2.03"}, "bonds_that_tie_it_to_the_surface_Å": {"Ti181": [1.77, 1.82, 1.97, 1.97, 2.03]}, "bader_charges_e": {"Ti181": 2.29}, "gap_eV": {"r²SCAN+rVV10": 2.84, "HSE06-D3(BJ)": 3.98}, "band_edges_from_the_vacuum_eV": {"r²SCAN+rVV10": {"highest_filled": -7.83, "lowest_empty": -4.99}, "HSE06-D3(BJ)": {"highest_filled": -8.55, "lowest_empty": -4.58}}, "dipole_e_Å": 0.01, "positions_Å": "O149 4.03 8.75 16.42; O164 6.37 7.03 17.39; O173 4.08 6.37 18.14; O175 6.32 9.41 18.14; Ti181 4.79 8.19 17.92; O189 3.51 9.14 18.80"}, {"state": "AlCl₃", "formula": "AlCl₃", "bonded_neighbours_Å": {"Al1": "Cl3 2.07, Cl2 2.07, Cl4 2.07"}, "bader_charges_e": {"Al1": 2.44, "Cl4": -0.81}}, {"state": "the surface with 2 Al in place of its Ti atom, and 2 Cl adsorbed", "formula": "Al₂Ti₆₃O₁₂₈Cl₂", "other_starts_relaxed_by_dft_lie_higher_by_eV": [0.0, 0.25, 0.36, 0.45], "bonded_neighbours_Å": {"Al192": "O149 1.79, O164 1.86, O188 1.87, O173 1.91, O175 1.92", "Al193": "O188 1.79, O190 1.81, Cl195 2.11, Cl194 2.20"}, "bonds_that_tie_it_to_the_surface_Å": {"Al192": [1.79, 1.86, 1.87, 1.91, 1.92], "Al193": [1.79, 1.81]}, "ligands'_bonds_to_metal_atoms_Å": ["Cl: Cl194–Ti183 2.68, Cl194–Al193 2.20", "Cl: Cl195–Al193 2.11"], "bader_charges_e": {"Al192": 2.59, "Al193": 2.53, "Cl194": -0.79, "Cl195": -0.83, "sum over the ligands": -1.62}, "gap_eV": {"r²SCAN+rVV10": 2.67, "HSE06-D3(BJ)": 3.7}, "band_edges_from_the_vacuum_eV": {"r²SCAN+rVV10": {"highest_filled": -8.15, "lowest_empty": -5.48}, "HSE06-D3(BJ)": {"highest_filled": -8.78, "lowest_empty": -5.08}}, "dipole_e_Å": -0.41, "positions_Å": "O149 3.92 8.72 16.40; O164 6.28 7.10 17.38; O173 4.05 6.46 18.12; O175 6.27 9.43 18.00; Ti183 1.73 12.74 18.06; O188 3.73 9.37 18.75; O190 5.48 11.90 18.78; Al192 4.83 8.18 17.84; Al193 4.43 10.73 19.68; Cl194 2.77 11.97 20.40; Cl195 5.60 9.95 21.26"}, {"state": "TiCl₄", "formula": "TiCl₄", "bonded_neighbours_Å": {"Ti1": "Cl3 2.17, Cl4 2.17, Cl5 2.17, Cl2 2.17"}, "bader_charges_e": {"Ti1": 2.03, "Cl2": -0.51, "Cl3": -0.51, "Cl4": -0.51, "Cl5": -0.51}, "homo_lumo_gap_eV": {"r²SCAN+rVV10": 4.08, "HSE06-D3(BJ)": 5.12}, "positions_Å": "Ti1 8.07 8.01 7.99; Cl2 9.58 6.68 7.18; Cl3 6.42 6.84 8.79; Cl4 8.94 9.21 9.58; Cl5 7.33 9.32 6.42"}]}, "run_times": ["r²SCAN+rVV10 relaxation in our DFT code, with the learned potential PET-MAD choosing the steps, 6 runs (192 to 195 atoms): 70 to 134 s each on 16 vCPUs (AMD EPYC).", "r²SCAN+rVV10 single point in our DFT code, with a search for lower electronic states, 6 runs (192 to 195 atoms): 199 to 296 s each on 16 vCPUs (AMD EPYC).", "search for low forms with the learned potential PET-MAD and D3(BJ), 4 runs (195 atoms): 2,776 to 7,698 s each on 16 vCPUs (AMD EPYC).", "search for low forms with the learned potential PET-MAD and D3(BJ) (192 atoms): 4,160 s on 32 vCPUs (AMD EPYC).", "rev-vdW-DF2 single point in our DFT code, with a search for lower electronic states, 2 runs (192 to 195 atoms): 160 to 201 s each on 16 vCPUs (AMD EPYC, Intel Xeon).", "RPBE single point in our DFT code, with a search for lower electronic states, 2 runs (192 to 195 atoms): 85 to 111 s each on 16 vCPUs (AMD EPYC, Intel Xeon).", "HSE06-D3(BJ) single point in our DFT code, with a search for lower electronic states, 2 runs (192 to 195 atoms): 24 to 30 s each on one H200.", "ωB97M-V single point in our DFT code, with a search for lower electronic states, 2 runs (192 to 195 atoms): 55 to 68 s each on one H200.", "search for a molecule's low forms with the learned potential OrbMol-v2, 2 runs (4 to 5 atoms): 10 to 16 s each on 8 vCPUs (AMD EPYC).", "r²SCAN+rVV10 relaxation of a molecule in our DFT code, with the learned potential OrbMol-v2 choosing the steps, 2 runs (4 to 5 atoms): 15 s each on 16 vCPUs (AMD EPYC).", "r²SCAN+rVV10 single point of a molecule in our DFT code, with a search for lower electronic states, 2 runs (4 to 5 atoms): 30 to 44 s each on 8 vCPUs (AMD EPYC).", "rev-vdW-DF2 single point of a molecule in our DFT code, with a search for lower electronic states, 2 runs (4 to 5 atoms): 22 to 27 s each on 8 vCPUs (AMD EPYC).", "RPBE single point of a molecule in our DFT code, with a search for lower electronic states, 2 runs (4 to 5 atoms): 10 to 11 s each on 8 vCPUs (AMD EPYC).", "HSE06-D3(BJ) single point of a molecule in our DFT code, with a search for lower electronic states (4 atoms): 23 s on 8 vCPUs (AMD EPYC).", "ωB97M-V single point of a molecule in our DFT code, with a search for lower electronic states (4 atoms): 54 s on 8 vCPUs (AMD EPYC).", "HSE06-D3(BJ) single point of a molecule in our DFT code, with a search for lower electronic states (5 atoms): 10 s on one H100.", "ωB97M-V single point of a molecule in our DFT code, with a search for lower electronic states (5 atoms): 16 s on one H200."]}